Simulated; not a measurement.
{"formula": "Ba4Nb2O9", "space_group": "P6_3/m", "property": "Seebeck coefficient against doping and temperature", "of": {"carriers": "electrons"}, "method": {"name": "Boltzmann equation at a constant relaxation time, on HSE06's bands with spin–orbit coupling, as our own script fitted them to its levels and r²SCAN's", "program": "The DFT code and BoltzTraP2 26.3.1", "known_error": "In our only tests with gaps over 1 eV in r²SCAN, on three oxides and TiCoSb, whose gaps reach 2.2 eV, it fell short of all 14 measured coefficients, typically by a third. Our checks add no k-points between the lines that a note describes, so a value can occasionally be off by several times what they show, above all where many bands cross near an edge, as in a supercell."}, "notes": ["Each mass is that of one parabolic band with as many electrons and the same conductivity or Seebeck coefficient.", "The values without an axis are for grains of all orientations side by side.", "While one sign of carrier conducts, the coefficient depends on how the relaxation time changes with energy, and not on its length. The second set of values has scattering in proportion to the density of states, which in doped crystals missed measurements by more, nearly always falling short, and sometimes had the wrong sign.", "The highest power factor is sought among the dopings of 10¹⁷ to 10²¹ per cm³ that give the coefficient the carriers' own sign, and leave the Fermi level within 0.5 eV of the gap.", "Doping only moves the Fermi level in the static crystal's bands, which is crude at 10²¹ per cm³. Phonon drag and polarons are left out, and whether the crystal can be so doped or so heated isn't calculated.", "The remaining notes are on the crystal's structure and ground state.", "In a wide-gap oxide of Ti, V, Nb, Ta, Mo or W, the gap in r²SCAN is typically 0 to 15% below the measured edge of absorption, by our tests."], "values": {"net_doping_per_cm3": [1e+18, 1e+19, 1e+20, 1e+21], "seebeck_coefficient_microvolt_per_K": {"300 K": [-604, -406, -214, -59], "600 K": [-687, -489, -292, -111], "900 K": [-734, -536, -339, -149]}, "seebeck_coefficient_with_scattering_by_density_of_states_microvolt_per_K": {"300 K": [-554, -357, -168, -3], "600 K": [-633, -435, -238, -53], "900 K": [-682, -484, -286, -95]}, "seebeck_coefficient_by_axis_microvolt_per_K": {"a": {"300 K": [-605, -407, -215, -55], "600 K": [-684, -485, -289, -104], "900 K": [-730, -532, -334, -144]}, "c": {"300 K": [-602, -404, -213, null], "600 K": [null, null, null, null], "900 K": [null, null, null, null]}}, "conductivity_over_relaxation_time_1e18_per_ohm_m_s": {"300 K": [0.026, 0.26, 2.5, 19], "600 K": [0.019, 0.19, 1.9, 14], "900 K": [0.013, 0.13, 1.3, 11]}, "conductivity_over_relaxation_time_by_axis_1e18_per_ohm_m_s": {"a": {"300 K": [0.027, 0.27, 2.6, 20], "600 K": [0.02, 0.19, 1.9, 14], "900 K": [0.013, 0.13, 1.3, 10]}, "c": {"300 K": [0.024, 0.24, 2.4, null], "600 K": [null, null, null, null], "900 K": [null, null, null, null]}}, "fermi_level_above_the_conduction_band_bottom_eV": {"300 K": [-0.12, -0.06, 0.01, 0.13], "600 K": [-0.3, -0.18, -0.06, 0.1], "900 K": [-0.51, -0.33, -0.15, 0.05]}, "conductivity_mass_in_electron_masses": {"300 K": [1.1, 1.1, 1.1, 1.5], "600 K": [1.5, 1.5, 1.5, 2.0], "900 K": [2.1, 2.1, 2.1, 2.7]}, "seebeck_mass_in_electron_masses": {"300 K": [2.4, 2.4, 2.3, 2.0], "600 K": [2.2, 2.2, 2.2, 2.1], "900 K": [2.2, 2.2, 2.1, 2.0]}, "highest_power_factor_over_relaxation_time_1e10_W_per_m_K2_s": {"300 K": 13, "600 K": 22, "900 K": 25}, "doping_at_that_power_factor_per_cm3": {"300 K": 2e+20, "600 K": 4e+20, "900 K": 6e+20}, "seebeck_coefficient_at_that_power_factor_microvolt_per_K": {"300 K": -156, "600 K": -180, "900 K": -188}, "gap_of_these_bands_eV": 5.15}, "structure": {"cell": {"a": 6.089, "c": 16.547}, "sites": [["Ba", "2a", 0, 0, 0.25], ["Ba", "2b", 0, 0, 0], ["Ba", "4f", "1/3", "2/3", 0.1351], ["Nb", "4f", "1/3", "2/3", 0.6591], ["O", "6h", 0.4733, 0.0431, 0.25], ["O", "12i", 0.1101, 0.3553, 0.6088]], "relaxed_in": "r²SCAN", "starting_structure": "a calculated one from the Materials Project"}, "ground_state": {"method": "r²SCAN", "program": "dft", "energy_above_hull_meV_per_atom": 0, "magnetic_order": "none"}, "notes_on_the_results": {"notes": ["The bands are r²SCAN's, corrected by a fit to HSE06's own levels at 33 k-points. Near the edges the fit misses a point that is left out of it by about 4 meV, on average.", "The bands have a gap of 5.15 eV, against a gap of 4.12 eV in r²SCAN with spin–orbit coupling.", "The sums count the calculated bands' states within 1.2 eV of the band edges, with BoltzTraP2's limit on the Fermi function's argument (fd._FD_XMAX) set to 60. For the second set, our script finds the mean squared velocity at each energy in bins of 0.005 meV, on up to eight randomly shifted k-meshes.", "BoltzTraP2 interpolated the bands from 98 k-points that symmetry leaves distinct, and misses further points near the edges by about 3 meV. The crystal's lattice planes lie up to 16.5 Å apart, so each k-point near a band edge was put on a line of 12 across the zone, at right angles to those planes. As a check, the sums were repeated with lines of half as many, and with a Fourier series that is smoother from one line to the next, each time with other random shifts. That changes the given tables of Seebeck coefficients and conductivities by 5% or less, with a coefficient's size taken as at least 86 μV/K and at most 500. Any that it changes by over 5%, or doesn't give, is null, as is an axis's coefficient wherever its conductivity is. So is any mass or power factor that rests on one, or itself changes by over 10%, or whose best doping isn't settled."]}, "run_times": {"this_property": ["r²SCAN+SOC single point with band energies, 7 runs (30 atoms, 32 k-points): from 19 s (bands at 3 k-points) to 3.4 min (bands at 34 k-points) on 16 vCPUs, summing to 8.3 min.", "Gaussian-process model of a hybrid's correction to the bands, 3 runs: 1 to 2 s each on 4 vCPUs (AMD EPYC), summing to 4 s.", "HSE06+SOC single point with band energies, 5 runs (30 atoms, 9 k-points, bands at 6 k-points, light settings): 1.9 to 4.3 min each on 32 vCPUs (AMD EPYC), summing to 12 min.", "BoltzTraP2, band interpolation and Boltzmann transport, 3 runs (30 atoms, 36 bands): from 33 s to 43 s (both of those: 98 irreducible k-points) on 4 vCPUs (Intel Xeon), summing to 1.9 min.", "Together these used 9.0 vCPU-hours."]}}